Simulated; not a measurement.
{"formula": "TaP", "space_group": "I4_1md", "property": "phonon-limited electrical resistivity", "method": {"name": "An attempt at harmonic phonons and their coupling to the electrons by linear response in r²SCAN, without spin–orbit coupling, and then at the Boltzmann equation, whose result our own script scales to the converged plasma energy", "program": "dft"}, "notes": ["The DFT code relaxed the crystal again in r²SCAN, where its volume is the same. Linear response gave its harmonic phonons and their coupling to the electrons, on a mesh that stands for a supercell 11 Å wide. The electrons' smearing of 0.4 eV, with which the phonons were calculated, can hide a weak charge-density wave. For the sums over the Fermi surface, the phonons and their coupling were interpolated onto a much denser mesh.", "Spin–orbit coupling is left out, which may matter with Ta."], "caution": "Some of these results are doubtful; see the notes after them.", "values": {"resistivity_300K_microohm_cm": null}, "structure": {"cell": {"a": 3.324, "c": 11.391}, "sites": [["Ta", "4a", 0, 0, 0], ["P", "4a", 0, 0, 0.4168]], "relaxed_in": "r²SCAN", "starting_structure": "a calculated one from the Materials Project"}, "measured": ["The measured resistivity is 77.98 μΩ cm, in the basal plane, at 300 K, by electrical transport measurements, on a single crystal (Du et al., arXiv:1507.05246, 2015).", "A measured resistivity includes scattering by defects, and in a magnet by spins."], "ground_state": {"method": "r²SCAN", "program": "dft", "energy_above_hull_meV_per_atom": 0, "magnetic_order": "none"}, "notes_on_the_results": {"notes": ["No value is given. It is a semimetal or a poor metal, with a plasma energy of 1.2 eV in r²SCAN, whose few carriers depend too much on the functional and the mesh.", "The run's numbers follow all the same. They may be far off.", "By the Boltzmann equation, phonons give a perfect crystal 16.7 μΩ cm at 300 K, as the inverse of its mean conductivity. It is 12.7 in the plane of a and b, and 44.4 along c.", "Carriers, in r²SCAN: a plasma energy of 1.18 eV, 0.03 states per eV per atom at the Fermi level, and a root mean square speed of 0.54 × 10⁶ m/s. The plasma energy is a root mean square over directions. It is 1.37 in the plane of a and b, and 0.676 along c.", "Scattering: λ = 0.02, and λ_tr = 0.02 with each collision counted by how much it turns the current. Half of λ_tr comes from phonons under 21.1 meV. The lifetime, by Drude's formula, is 210 fs.", "In μΩ cm, the resistivity is 1207 λ_tr over the square of the plasma energy in eV, times 0.88 for how fully 300 K excites the phonons, and times 1.00 for the rest: the current favours the states that scatter least, and the bands change within kT of the Fermi level. With only the temperature and the phonons' excitation changed, as in Ziman's formula, it rises by 0.413% per K at 300 K, and falls to 1.72 μΩ cm at 77 K, where that formula errs high. Half of the resistivity at 77 K comes from phonons under 17.8 meV.", "The mean free path, weighted by the current, is 113 nm. A square wire 8 nm wide along a, the best of three directions at right angles, would have 92.0 μΩ cm, if its walls scatter every electron diffusely. Wires in other directions may differ: in our two tests on cubic metals, they gave up to 7% more in NiAl, and about twice as much in ReO₃.", "By Drude's formula, the resistivity is scaled from the plasma energy on the Fermi surface's mesh to the converged one. The mean free path isn't scaled, and its change with the mesh isn't given. With an eighth of the points on the mesh for the Fermi surface, the resistivity comes out 2% lower, and changes by up to 3% along single directions, and the wire's differs by 1%. The full mesh's density of states is within 3% of the converged one. The phonons' own mesh wasn't refined. The phonons were calculated directly at none of the wavevectors that would double the primitive cell, so an instability there could be missed.", "The remaining notes are on the crystal's structure and ground state.", "The ground state's bands, in r²SCAN, touch or overlap only slightly, and that functional can close a real gap."], "on_the_method": {"known_error": "In our tests it gave 0.35 to 1.6 times the measured resistivities of 37 compounds, and typically 0.85 times. Those runs had passed the checks that this one failed."}}, "run_times": {"this_property": ["r²SCAN single point, 2 runs (4 atoms): 5 s (147 k-points) and 6 s (576 k-points) on 4 vCPUs (AMD EPYC).", "r²SCAN relaxation (4 atoms, 288 k-points, 5 steps): 8 s on 4 vCPUs (AMD EPYC).", "r²SCAN relaxation (4 atoms, 3,200 k-points, 5 steps): 6 s on 16 vCPUs (AMD EPYC).", "r²SCAN DFPT electron–phonon coupling with its ground state, Boltzmann resistivity and Eliashberg equations (4 atoms, 675 k-points, 25-point q-mesh, 12,800-point fine k- and q-mesh): 36 min on 16 vCPUs (AMD EPYC).", "Together these used 9.7 vCPU-hours."]}}